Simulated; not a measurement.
{"subject": "Segregation of Si to the coincidence interface of Ru(0001) with Al-terminated α-Al2O3(0001)", "series": ["Guests at the coincidence interface of Ru(0001) with Al-terminated α-Al2O3(0001), in which the guest changes", "Si at the interfaces of Ru (hcp), in which the other material or the faces that meet changes"], "method": "Plane-wave PAW r²SCAN, at a cutoff of 540 eV, with no spin–orbit coupling, zero-point energy or entropy. The periodic cell has 164 sites and one guest for every 0.76 nm² of the interface, 9.4 Å from its images. Its size is fixed, and its second interface, whose atoms are held, is 14.9 Å away across the Ru. The learned potential PET-MAD proposed forms at the interface from 46 starts. r²SCAN relaxed 5 of those forms, mostly the likeliest to be lowest. The perfect crystal, in a cell of 96 sites, was searched likewise. The starts had the guest both on sites and in holes, and an atom that it replaces goes to the perfect crystal. A guest beside a vacancy wasn't tried, and a large one may lie lower there. Nor was it tried on the sites of the Al2O3 or inside that, where it may lie lower. Relaxations ran to 0.015 eV/Å, looser than the program's default, on 6 k-points with a Gaussian smearing of 0.25 eV. Each energy is a single point on 31 k-points, at a smearing of 0.15 eV, with a search for lower electronic states, extrapolated to no smearing. In those the program solves a few k-points and interpolates to the rest, which isn't its default, and the search's trials take a coarser mesh. The other cells' meshes are about as dense. The other methods are such single points on r²SCAN's lowest structures, scaled to their own volume of Ru: PBEsol (510 eV, lengths × 0.9954) and RPBE (510 eV, lengths × 1.0116). Neighbours are an element's atoms up to 1.25 times as far as its nearest. A Bader charge is left out where the program warned that the basins are ill-defined. A segregation energy is a form's energy less that of the guest's lowest form in the perfect crystal, so a negative one means that the interface binds it. Whether the guest would dissolve or precipitate isn't tested.", "known_errors": "In our tests on 6 cases at interfaces, twice the area moved the lowest segregation energy by 0.04 eV on average (8% of the mean size, and at most 0.11 eV), and the change in the work of separation by 0.07 eV on average (8% of the mean size, and at most 0.18 eV). Harder searches on other potentials found a form over 0.05 eV lower, in the bulk or at the interface, in none of 20 random cases, and on the faces in 4 of 20. None of those tests had a compound wire or SiO2. ", "lab_check": "Too few measurements could be compared to pass or fail our segregation energies at interfaces. Against the only one, a loosely measured enthalpy at Al's interface with Al₂O₃, r²SCAN bound the guest too weakly, by 57% of the measured size.", "clean_interface": {"method": "r²SCAN", "surface_cells_of_wire_and_partner": [3, 1], "angle_between_their_shortest_lattice_vectors_deg": 30.0, "wire_strain_percent": 0, "partner_principal_strains_percent": [-1.6, -1.6], "wire_thickness_A": 14.9, "partner_thickness_A": 9.7, "wire_atoms_in_a_full_layer": 12, "wire_atoms_added_at_the_interface": 0, "wires_outer_layers": [{"atoms": 12, "spacing_from_the_partners_first_layer_A": 1.98}], "pairs_across_the_interface": {"Ru-Al": {"shortest_A": 2.57, "within_3.2_A": {"pairs_per_nm2": 15.8, "mean_A": 2.57}}, "Ru-O": {"shortest_A": 2.3, "within_2.54_A": {"pairs_per_nm2": 15.8, "mean_A": 2.3}}}, "work_of_separation_J_m2": 1.55, "work_of_parting_one_layer_within_the_wire_J_m2": 6.49, "found_by": "learned potentials' searches over translations and the number of the wire's atoms, with the lowest forms relaxed in r²SCAN. The orientation and termination were chosen, and the interface was kept sharp.", "works_between_the_materials": "They're of this form in a slab with the oxide's far face bare, since a second interface raises them."}, "in_the_perfect_crystal": [{"form": "in place of Ru", "r²SCAN": {"site_without_the_guest": {"neighbours": "12 Ru at a mean 2.67 Å", "Voronoi_volume_A3": 13.5}, "guest_to_neighbours_A": {"Ru": [2.64, 2.64, 2.64, 2.64, 2.64, 2.64, 2.71, 2.71, 2.71, 2.71, 2.71, 2.71]}, "guest_Voronoi_volume_A3": 13.5, "largest_move_of_the_host_A": 0.02, "guest_Bader_charge_e": 0.35}}], "at_the_interface": [{"form": "in place of Ru, 1.0 Å from the plane", "such_places_per_nm2": 15.79, "r²SCAN": {"site_without_the_guest": {"neighbours": "1 O at a mean 2.30 Å, 9 Ru at a mean 2.66 Å and 1 Al at a mean 2.57 Å", "Voronoi_volume_A3": 13.2}, "guest_to_neighbours_A": {"Ru": [2.48, 2.48, 2.48, 2.62, 2.62, 2.67, 2.68, 2.76, 2.77], "O": [2.66], "Al": [2.67]}, "guest_Voronoi_volume_A3": 13.4, "largest_move_of_the_host_A": 0.15, "guest_Bader_charge_e": 0.33}}, {"form": "in place of Ru, 3.0 Å from the plane", "such_places_per_nm2": 5.26, "r²SCAN": {"site_without_the_guest": {"neighbours": "12 Ru at a mean 2.65 Å", "Voronoi_volume_A3": 13.2}, "guest_to_neighbours_A": {"Ru": [2.5, 2.51, 2.51, 2.68, 2.68, 2.68, 2.71, 2.71, 2.71, 2.71, 2.71, 2.71]}, "guest_Voronoi_volume_A3": 13.1, "largest_move_of_the_host_A": 0.03, "segregation_energy_eV": -0.15}}, {"form": "in place of Ru, 3.0 Å from the plane", "such_places_per_nm2": 5.26, "r²SCAN": {"site_without_the_guest": {"neighbours": "12 Ru at a mean 2.66 Å", "Voronoi_volume_A3": 13.4}, "guest_to_neighbours_A": {"Ru": [2.52, 2.52, 2.52, 2.71, 2.71, 2.71, 2.71, 2.71, 2.71, 2.76, 2.76, 2.76]}, "guest_Voronoi_volume_A3": 13.5, "largest_move_of_the_host_A": 0.04, "segregation_energy_eV": -0.14}}, {"form": "in place of Ru, 3.0 Å from the plane", "such_places_per_nm2": 5.26, "r²SCAN": {"site_without_the_guest": {"neighbours": "12 Ru at a mean 2.65 Å", "Voronoi_volume_A3": 13.2}, "guest_to_neighbours_A": {"Ru": [2.5, 2.51, 2.51, 2.68, 2.68, 2.68, 2.71, 2.71, 2.71, 2.71, 2.71, 2.71]}, "guest_Voronoi_volume_A3": 13.1, "largest_move_of_the_host_A": 0.03, "segregation_energy_eV": -0.07}}, {"form": "interstitial, 0.6 Å from the plane, towards the Al2O3", "such_places_per_nm2": 5.26, "r²SCAN": {"nearest_site_of_the_clean_cell_A": 1.66, "guest_to_neighbours_A": {"O": [1.75, 1.75, 1.75], "Ru": [2.37, 2.37, 2.37]}, "guest_Voronoi_volume_A3": 8.9, "segregation_energy_eV": 0.77}}], "cohesion": {"method": "The cell is parted between its two materials by 13 Å of vacuum, with a dipole correction, and relaxed. The change in the work of separation is the guest's energy on the faces less that in its lowest form at the interface (Rice and Wang's measure), so a positive one strengthens it and a negative one embrittles it. This is ideal brittle parting, with no plasticity, and it matters only as far as the guest gathers there. r²SCAN relaxed 1 of the potential's forms on the faces. The two materials stay joined at the cell's second interface.", "lab_check": "This sort missed its lab check, of the sign of a guest's effect on adhesion. With the guest in the lowest form that counted on either face, r²SCAN (in some cases r²SCAN+rVV10) had the right sign in 12 of 13 cases where it lowers a measured adhesion, and in 6 of 11 where it raises one (3 of 11 before we found values on oxides' faces unsound, and stopped counting them). With the guest kept on the wire's face those were 9 of 13 and 9 of 11. Most of the measurements are loose, and a bare face can be far more reactive than a real one.", "with_the_guest_on_the_face_of_the_wire": {"form": "in place of Ru, in the outermost plane of the face of Ru", "r²SCAN": {"site_without_the_guest": {"neighbours": "9 Ru at a mean 2.66 Å"}, "guest_to_neighbours_A": {"Ru": [2.59, 2.59, 2.59, 2.71, 2.71, 2.71, 2.71, 2.71, 2.71]}, "largest_move_of_the_host_A": 0.05, "guest_Bader_charge_e": 0.16, "change_in_work_function_eV": -0.03, "segregation_energy_eV": -1.17}, "at_this_coverage": {"r²SCAN": {"J_m2": -0.12, "percent_of_the_clean_work": -8.0}}}, "with_the_guest_on_the_face_of_the_other_material": "No value is given. In this cell a guest there can trade electrons with the wire, through the second interface, which it couldn't once they were parted. "}, "structure": {"about": "The lowest form at the interface, relaxed in r²SCAN, in Å, from the guest outwards. The interface is normal to z.", "cell": [[8.113, 4.684, 0.0], [-8.113, 4.684, 0.0], [0.0, 0.0, 24.559]], "atoms": "Si 0.00 0.00 0.00; Ru 1.35 0.79 -1.92; Ru -0.01 -1.57 -1.92; Ru -1.39 0.80 -1.90; Ru -1.34 -2.24 0.22; Ru 1.26 2.28 0.22; O 0.06 -0.09 2.66; Ru 1.27 -2.34 0.22; Al -1.33 0.76 2.20; Ru 2.67 0.06 0.22; Ru -1.36 2.40 0.22; Ru -2.76 -0.02 0.22; Ru 2.69 -1.55 -1.82; O -1.33 -2.21 2.52; Ru -0.01 3.12 -1.83; Ru -2.71 -1.55 -1.83; O 1.21 2.30 2.52; O 1.21 -2.37 2.52; O 2.72 0.13 2.52; O -1.33 2.45 2.51; O -2.83 -0.03 2.51; Al 2.69 -1.56 2.22; Al 1.34 0.78 3.53; Ru -0.02 0.01 -3.98; Al -0.01 -1.55 3.80; Ru 4.04 0.79 -1.84; Ru 1.34 -3.90 -1.84; Ru 2.69 3.13 -1.82; Ru -4.08 0.79 -1.84; Ru -4.02 2.31 0.21; Ru 0.04 4.64 0.22; Ru -4.01 -2.37 0.21; Al 2.69 3.12 2.20; Al -2.71 -1.56 3.50; Ru 2.70 -0.01 -4.00; Ru 1.36 -2.34 -4.00; Ru 1.34 2.37 -4.00; Ru -1.38 -2.35 -4.00; Ru -1.36 2.36 -4.00; Ru -2.73 -0.01 -3.99; Al -0.01 3.12 3.77; O 1.37 -0.68 4.71; O 0.08 1.52 4.71; O -1.47 -0.83 4.71; O -3.97 2.25 2.50; O 0.08 4.59 2.51; Ru 5.32 -0.02 0.21; O 4.14 2.25 2.50; Al 1.34 -3.90 3.50; Al -2.71 3.12 3.49; Ru -5.43 0.08 0.22; O 2.61 1.53 4.67; Al 4.05 0.78 3.76; Al -4.06 0.78 3.76; O -2.70 1.66 4.67; O 0.07 -3.18 4.68; O 5.27 -0.04 2.51; Al -1.36 0.78 5.63; Ru 5.39 -1.55 -1.84; O -5.39 0.13 2.51; Ru 4.04 -2.34 -3.97; Ru 4.04 2.35 -3.97; O -2.70 -3.03 4.67; O -4.00 -0.84 4.66; O 2.61 -3.16 4.66; O 4.13 -0.84 4.67; Ru -0.01 -1.56 -6.11; Ru 1.34 0.79 -6.12; Ru -1.37 0.79 -6.12; Al 1.34 0.78 6.13; Al 2.70 -1.56 5.63; Ru 5.39 0.01 -3.98; Ru -5.43 0.00 -3.98; Ru 2.69 -1.56 -6.12; Ru -0.01 3.13 -6.11; Al -2.71 -1.56 6.12; Ru -2.72 -1.56 -6.11; O -0.12 0.04 6.89; Al 2.70 3.12 5.63; Ru 6.74 0.79 -1.82; Al 6.75 0.78 2.20; O -1.34 2.24 6.88; O -2.63 0.08 6.88; Ru 4.05 0.79 -6.12; Al 1.34 -3.90 6.12; Ru 1.34 -3.90 -6.12; Ru 2.69 3.13 -6.12; O 1.43 -2.27 6.88; Ru -4.07 0.79 -6.12; O 2.72 -0.11 6.89; O -1.34 -2.46 6.88; O 1.43 2.42 6.89; Al -0.01 -1.56 7.95; O 6.66 -0.82 4.66; Ru -0.02 0.00 -8.24; O -6.76 -0.68 4.67; O 3.94 -2.30 6.88; O 3.94 2.38 6.88; Al 5.40 -1.56 6.11; Ru 5.39 -1.55 -6.12; Al -1.36 0.78 8.21; Al -0.01 3.12 7.95; Ru 2.69 0.00 -8.26; Ru 1.34 -2.34 -8.26; Ru 1.34 2.35 -8.26; Ru -1.37 -2.34 -8.26; Ru -1.36 2.35 -8.26; Ru -2.72 0.00 -8.26; O -5.40 -0.11 6.88; Al 2.69 -1.56 8.21; O 5.48 0.07 6.88; Al 6.75 0.78 5.62; Al 4.05 0.78 7.95; Al -4.07 0.78 7.95; Ru 8.10 0.01 -3.97; Ru 6.75 0.78 -6.12; O -1.30 -0.78 9.05; O 1.30 -0.83 9.05; Al 2.69 3.12 8.21; O -0.04 1.63 9.05; Ru 4.04 -2.34 -8.26; Ru 4.04 2.35 -8.26; O -0.04 -3.06 9.05; O -2.76 1.51 9.05; O 2.76 1.56 9.05; Al 1.34 0.78 9.66; Ru 5.39 0.00 -8.26; Ru -5.42 0.00 -8.26; O 1.30 3.85 9.05; O 4.02 -0.72 9.05; O -1.30 3.90 9.05; O -4.10 -0.72 9.05; Al -2.72 -1.56 9.66; Ru -0.01 -1.56 -10.38; Ru -1.36 0.78 -10.38; Al 1.34 -3.90 9.66; Ru 1.34 0.78 -10.41; O 8.00 0.04 6.88; O 5.36 1.51 9.05; O -5.35 1.56 9.05; Al 6.75 0.78 8.21; Ru -0.01 3.13 -10.37; Ru 2.69 -1.56 -10.38; Ru -2.72 -1.56 -10.41; Ru 4.04 0.78 -10.37; Ru 2.69 3.13 -10.38; Ru -4.07 0.78 -10.37; Al 5.40 -1.56 9.66; Ru 1.34 -3.90 -10.41; Ru 8.10 0.00 -8.26; Ru 5.40 -1.56 -10.41; Ru -0.02 0.00 12.12; Ru 6.75 0.78 -10.38; Ru 1.34 -2.33 12.12; Ru 2.70 0.00 12.12; Ru -1.36 2.34 12.12; Ru 1.34 2.35 12.12; Ru -1.36 -2.34 12.12; Ru -2.72 0.01 12.12; Ru 4.04 2.34 12.12; Ru 4.04 -2.34 12.12; Ru 5.40 0.01 12.12; Ru -5.41 0.00 12.12; Ru 8.09 0.00 12.12"}, "run_times": ["relaxations with the learned potential PET-MAD, which propose the guest's sites, 3 runs (96 to 164 atoms): 144 to 330 s each on 16 vCPUs (AMD EPYC).", "r²SCAN relaxation, 11 runs (96 to 165 atoms): 108 to 1,455 s each on 8 vCPUs (AMD EPYC, Intel Xeon).", "r²SCAN single point, with a search for lower electronic states, in the DFT code, 8 runs (96 to 165 atoms): 428 to 4,711 s each on 16 vCPUs (AMD EPYC, Intel Xeon).", "PBEsol stresses of the perfect crystal, for its lattice, in the DFT code (2 atoms): 13 s on 16 vCPUs (AMD EPYC).", "PBEsol single point, with a search for lower electronic states, in the DFT code, 2 runs (96 atoms): 361 to 465 s each on 8 vCPUs (AMD EPYC).", "RPBE stresses of the perfect crystal, for its lattice, in the DFT code (2 atoms): 13 s on 16 vCPUs (AMD EPYC).", "RPBE single point, with a search for lower electronic states, in the DFT code, 2 runs (96 atoms): 391 to 1,431 s each on 8 vCPUs (AMD EPYC, Intel Xeon).", "PBEsol single point, with a search for lower electronic states, in the DFT code, 2 runs (164 atoms): 30 to 41 s each on one H100.", "PBEsol single point, with a search for lower electronic states, in the DFT code, 2 runs (164 atoms): 27 to 37 s each on one H200.", "RPBE single point, with a search for lower electronic states, in the DFT code, 2 runs (164 atoms): 29 to 40 s each on one H100.", "RPBE single point, with a search for lower electronic states, in the DFT code, 2 runs (164 atoms): 28 to 42 s each on one H200.", "r²SCAN relaxation (164 atoms): 19 s on one H200.", "r²SCAN relaxation, 2 runs (164 atoms): 16 to 29 s each on one H100.", "r²SCAN single point, with a search for lower electronic states, in the DFT code (164 atoms): 70 s on one H200.", "r²SCAN single point, with a search for lower electronic states, in the DFT code (164 atoms): 87 s on one H100."]}